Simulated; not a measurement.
{"formula": "CaSb3", "space_group": "C2/m", "property": "Mössbauer parameters", "of": {"nucleus": "121Sb"}, "method": {"name": "r²SCAN+rVV10", "program": "dft", "known_error": "In our tests its isomer shifts missed 16 measured ones by 0.5 mm/s on average, and its quadrupole couplings missed 83 measured ones of various elements, three of them Sb's, by 10% in the median."}, "notes": ["The parameters are for atoms at rest. Velocities are for the γ ray of 37.13 keV. The coupling is eQVzz, for the ground level's tabulated quadrupole moment Q of −543 mb (Stone, IAEA, INDC(NDS)-0833, 2021). A site's number counts its element's sites in the structure's order.", "The isomer shift is against InSb, from the density at the nucleus by a straight line that is fitted to the measured shifts of 16 sites. In our tests that line put InSb itself at +0.47 mm/s, and not at zero. How well it ranks similar crystals hasn't been tested.", "Spin–orbit coupling is left out, which can move the gradients at and beside Sb. In our tests it moved some heavy elements' by next to nothing, and Bi's in Bi₂Se₃ by over half."], "values": {"sites": {"Sb1": {"isomer_shift_mm_per_s": -1.91, "quadrupole_coupling_mm_per_s": 8.46, "Vzz_1e21_V_per_m2": -19.3, "asymmetry": 0.18, "Vzz_axis": "at 52° to its shortest bond (to Sb)"}, "Sb2": {"isomer_shift_mm_per_s": -1.15, "quadrupole_coupling_mm_per_s": 16.92, "Vzz_1e21_V_per_m2": -38.6, "asymmetry": 0.35, "Vzz_axis": "at 84° to its shortest bond (to Sb)"}}, "mean_isomer_shift_mm_per_s": -1.4}, "structure": {"cell": {"a": 9.773, "b": 8.363, "c": 6.271, "beta": 111.25}, "sites": [["Ca", "4i", 0.1613, 0, 0.3149], ["Sb", "4i", 0.4705, 0, 0.7605], ["Sb", "8j", 0.1381, 0.2178, 0.7802]], "relaxed_in": "r²SCAN+rVV10", "starting_structure": "a guess, made by putting other elements into another crystal's structure, and relaxing or resizing it with learned potentials"}, "ground_state": {"method": "r²SCAN+rVV10", "program": "dft", "energy_above_hull_meV_per_atom": 31, "magnetic_order": "none"}, "notes_on_the_results": {"notes": ["By Löwdin's projections, Sb1's valence shell holds 1.72 s and 3.22 p electrons, of which the p orbital along the axis of Vzz holds 1.23 electrons, and the two across it 0.99 each on average; Sb2's valence shell holds 1.71 s and 3.55 p electrons, of which the p orbital along the axis of Vzz holds 1.50 electrons, and the two across it 1.03 each on average. These counts move charge from anions to cations, so they compare only between sites with like neighbours, and to about 0.03 electron. In our tests such counts followed large changes of a gradient, but not always those of about 10%. In a few test crystals an s electron was worth about −19 mm/s of shift, and a p electron +1.", "The remaining notes are on the crystal's structure and ground state.", "Another structure of this formula, one built by analogy with a form of CaAs₃, in space group P-1, lies 16 meV per atom below the crystal."]}, "run_times": {"this_property": ["r²SCAN+rVV10 single point with electric field gradients, 2 runs (8 atoms): 16 s (800 k-points) and 26 s (1,755 k-points) on 16 vCPUs (AMD EPYC).", "r²SCAN+rVV10 single point (8 atoms, 384 k-points): 14 s on 16 vCPUs (AMD EPYC).", "Together these used 15 vCPU-minutes."]}}